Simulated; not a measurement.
{"formula": "CuSc6S4", "space_group": "Cmcm", "property": "plasma frequency and Fermi velocity", "method": {"name": "r²SCAN", "program": "The DFT code and BoltzTraP2 26.3.1", "known_error": "In our tests on 28 metals, its plasma frequencies missed the measured ones by 13% in the median and were mostly too high, most of all in the magnets Fe and FeSn, at 1.7 and 2.6 times the measured."}, "notes": ["BoltzTraP2 interpolated the bands from 4422 irreducible k-points. The sums over the Fermi surface are at 300 K, without spin–orbit coupling. The plasma frequency is Drude's, unscreened. All electrons are taken to have one mean free path λ, which isn't calculated. Correlations that make electrons heavier are left out."], "structure": {"cell": {"a": 3.641, "b": 11.992, "c": 18.711}, "sites": [["Cu", "4c", 0, 0.1625, 0.25], ["Sc", "4a", 0, 0, 0], ["Sc", "4c", 0, 0.8289, 0.25], ["Sc", "8f", 0, 0.2741, 0.0885], ["Sc", "8f", 0, 0.4486, 0.6653], ["S", "8f", 0, 0.0872, 0.6248], ["S", "8f", 0, 0.3602, 0.5403]], "relaxed_in": "r²SCAN", "starting_structure": "a calculated one from the Alexandria database"}, "values": {"plasma_frequency_eV": 2.49, "rms_fermi_velocity_1e5_m_per_s": 2.96, "resistivity_times_mean_free_path_1e-16_ohm_m2": 25.6, "lowest_plasma_frequency_eV": 1.88, "highest_plasma_frequency_eV": 2.99, "resistivity_times_mean_free_path_along_best_axis_1e-16_ohm_m2": 18.9, "resistivity_times_mean_free_path_along_worst_axis_1e-16_ohm_m2": 36.6}, "ground_state": {"method": "r²SCAN", "program": "dft", "energy_above_hull_meV_per_atom": 0, "magnetic_order": "none"}, "notes_on_the_results": {"notes": ["The plasma frequency is 2.99 eV along a, 2.48 along b and 1.88 along c, with a root mean square of 2.49. On their own k-mesh, these sums have 0.50 states per eV and atom at the Fermi level.", "The resistivity times λ is 18.9 × 10⁻¹⁶ Ω m² along a, 26.9 along b and 36.6 along c, with a harmonic mean of 25.6."]}, "run_times": {"this_property": ["r²SCAN single point with band energies, 15 runs (22 atoms, 216 k-points): from 17 s (bands at 54 k-points) to 2.8 min (bands at 1,106 k-points) on 16 vCPUs, summing to 21 min.", "BoltzTraP2, band interpolation and Boltzmann transport, 5 runs (22 atoms): from 3 s (10 bands, 54 irreducible k-points) to 22 s (11 bands, 1,740 irreducible k-points) on 4 vCPUs (AMD EPYC), summing to 37 s.", "BoltzTraP2, band interpolation and Boltzmann transport (22 atoms, 11 bands, 4,422 irreducible k-points): 71 s on 32 vCPUs (AMD EPYC).", "Together these used 6.2 vCPU-hours."]}}